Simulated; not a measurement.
{"title": "Selective deposition: binding and first reactions of BuCHCH₂ [1-hexene] on bare Cu(111)", "notation": "A star marks what is bound to the surface.", "series": [{"series": "Selective deposition: BuCHCH₂ [1-hexene] on each surface", "what_changes": "the surface"}, {"series": "Selective deposition: each inhibitor on bare Cu(111)", "what_changes": "the inhibitor"}], "method": {"slab": "The slab was cut from the bulk crystal, with 4 atomic layers. The lowest 2 are held at the bulk's places. For this record DFT relaxed all but the 32 held atoms of the slab's 64 (Cu₆₄), in a periodic cell of 10.07 by 10.07 Å at 120° (0.88 nm²) that is 27.5 Å high.", "dft": "Plane-wave PAW DFT, with a cutoff of 510 eV (around which the plane waves fade out), a 4×4 mesh of k-points shifted from Γ by 0.5 and 0.5 of a step, Gaussian smearing of 0.2 eV and a dipole correction. Each gas is one molecule in a box, at the same cutoff. Structures were converged on r²SCAN+rVV10's own forces, to 0.03 eV/Å unless a doubt says otherwise, by our optimiser, in which a learned potential only chooses the next point. Each energy is then a single point with a search for lower electronic states, magnetic ones included. The values in optB88-vdW, rev-vdW-DF2 and RPBE are such single points on r²SCAN+rVV10's structures, and not those methods' own minima or saddles. RPBE has no dispersion term, so can put a state that dispersion binds, as it does a large adsorbed molecule, far too high.", "search_for_poses": "Poses of the whole molecule were proposed by the learned potential PET-MAD-S 1.6.0 and another learned potential, from 240 starts and by brief heating. DFT relaxed 6 of the lowest. The bound state is the lowest that stayed whole, of those and of the reactions' own starts, and a lower one may exist.", "search_for_reactions": "The sorts of reaction were chosen by rule, from the molecule's groups and the face's sites. Each was searched with the potential PET-MAD (PET-MAD-S 1.6, learned from r²SCAN without spin), with D3(BJ) added, from many docked starts at a few sites of each kind and from the lowest poses, by climbing from half-made bonds and by driving them. DFT followed the likeliest paths of the likeliest sorts, going by their tops and by how firmly their products are held. A product is its own path's, and a lower one may lie at another site. A saddle has a negative curvature in DFT, and was followed down on both sides. No barrier was searched for between the gas, the bound state and a path's own start. A lower path, or another reaction altogether, may exist.", "warnings": "The optimiser's points go through the program's interface for dynamics, which can warn of a trajectory's energy whenever the search jumps to an unrelated structure. A real change of electronic state at a given structure shows against its single point, and is then listed as a doubt.", "states": "All of these are r²SCAN+rVV10's, unless a key names another method. An atom's number is its place in the cell, and a bonded neighbour is any atom within about 1.3 times the sum of the covalent radii, which at a saddle can be a mere contact. Energies count from the surface before the step, with any arriving gas far away. An imaginary wavenumber is from DFT's curvature along a direction that the optimiser's model gave, so its size is a lower limit. Where a molecule has no bound empty level, its LUMO is a state of its box. A d band's centre is taken from 10 eV below the Fermi level to 5 eV above. The dipole is the whole cell's, and is positive where its positive end is on top. Lists of vibrations hold the other atoms still, and so can give a smaller imaginary one. Positions are those of the molecule and the atoms that hold it, with the vacuum along +z."}, "known_errors": ["This method's transition states missed our check against measurements: r²SCAN+rVV10 put 18 of 19, mostly of small molecules on silicon and metals, lower against the gas than experiments do, and was off by 0.38 eV on average (76% of their mean size, or 3.7 decades in a rate at 250 °C), and rev-vdW-DF2 by 0.30 eV (59%). A second check judged r²SCAN+rVV10's mean errors by pass marks that we fixed beforehand. Its measurements are mostly of small molecules, and its desorptions mostly of weakly bound ones, near 200 K. The 55 free-energy barriers to desorption from metals were 22% off, mostly too high, which passes, but is no better than guessing one value for all (rev-vdW-DF2 was 30% off, mostly too low, and misses). Without Au and Ag r²SCAN+rVV10's error is 32%, which would miss. The 31 on bare oxides and graphite were 18% off, which passes (rev-vdW-DF2 was 29% off, and misses). The 20 prefactors of desorption were 1.5 decades off, mostly too high, which only just passes, but is no better than guessing one value for all. The 16 free-energy barriers to a first reaction on metals were 26% off, mostly too low, which misses (rev-vdW-DF2 was 26% off, mostly too low, and misses). The 14 free-energy barriers to a layer's decomposition on metals were 51% off, mostly too high, which misses, and is no better than guessing one value for all (rev-vdW-DF2 was 50% off, and misses). The worst was four times too high, in a perfect layer that left its fragments no free site, and 3 more layers gave no value. The 10 chances that a precursor reacts at a collision were 4.2 decades off, too high in 8, which misses, and is no better than guessing one value for all (rev-vdW-DF2 was 4.0 decades off, too high in 8, and misses). About half of those references are our estimates from the dose that saturates a face, whereas the calculation is for its best site. The 12 chances that H₂ or CH₄ reacts at a collision with a metal were 1.6 decades off, too high in 12, which passes (rev-vdW-DF2 was 1.0 decades off, too high in 10, and passes). The 43 full layers' densities were 27% off, which misses. On metals the outcome was right for 42 of 43 molecules that react on heating, and 18 of 27 that leave whole, which misses. Another 5 of its slowest cases hadn't ended. No rate was checked for a precursor of Mo, Ru or Hf, on a native oxide, or for any precursor on a layer.", "In r²SCAN+rVV10, 39 bound states moved by 0.02 eV on average (1% of the binding), and by 0.2 eV at most. The tops of 34 fastest reactions moved by 0.11 eV (11% of the barrier): four were lower by 0.1 to 0.5 eV, and three were higher, the worst by 0.8 and 1.2 eV. Once a slower reaction's top fell by 0.5 eV, which made it the fastest. Both searches share their potentials and their rules for sites, so they can miss the same path.", "Outside the rates, energies are electronic ones, extrapolated to no smearing, with no zero-point, thermal or entropy terms and no spin–orbit coupling. They hold for this slab and coverage, and the slab's size wasn't varied for this case.", "The face is one ideal slab, without steps, defects or impurities other than any that its description names, and it carries one such molecule in each cell.", "These are calculated steps on ideal slabs, and no forecast of whether or where a film grows, even where the methods agree. A rule that we built on such steps called 22 of 50 published cases of selective deposition rightly (44%), where always saying “no selectivity” gets 25."], "binding": {"value": {"quantity": "adsorption energy, which is negative where it binds. With its sign turned it's the barrier to desorption, if none lies in the way of adsorption", "eV": {"r²SCAN+rVV10": -0.95, "optB88-vdW": -0.75, "rev-vdW-DF2": -0.65, "RPBE": 0.64}, "agreement": "The slab's 3 methods with dispersion agree on the sign, and span 0.30 eV, or 32% of r²SCAN+rVV10's value. RPBE, without dispersion, has the opposite sign to r²SCAN+rVV10."}, "relaxed_poses_above_the_lowest_in_r²SCAN+rVV10_eV": "0.00, 0.00, 0.05, 0.05, 0.15, 0.32. These are the relaxations' own energies, before any search for a lower magnetic state.", "held_by": "1 bond between its C and the face's Cu", "shortest_distances_Å": {"its C to the face's Cu": 2.31}, "states": {"the surface alone": {"bonded_neighbours_Å": {"Cu49": "9 Cu at 2.50 to 2.52"}, "bader_charges_e": {"Cu49": -0.03}, "work_function_eV": 4.93, "d_band_centres_from_the_fermi_level_eV": {"Cu49": -2.64}, "dipole_e_Å": 0.0}, "the free molecule": {"bonded_neighbours_Å": {"C65": "H71 1.08, H72 1.08, C66 1.33", "C66": "H73 1.09, C65 1.33, C67 1.49"}, "bader_charges_e": {"C65": -0.05, "C66": -0.03}, "homo_lumo_gap_eV": {"r²SCAN+rVV10": 5.89}}, "the bound molecule": {"bonded_neighbours_Å": {"Cu49": "C65 2.31, 9 Cu at 2.55 to 2.64", "C65": "H72 1.08, H71 1.09, C66 1.36, Cu49 2.31", "C66": "H73 1.09, C65 1.36, C67 1.50"}, "bader_charges_e": {"Cu49": 0.12, "C65": -0.12, "C66": -0.07, "sum over the atoms from the gas": -0.02}, "work_function_eV": 3.88, "dipole_e_Å": 0.51}}, "vibrations": {"method": "r²SCAN+rVV10, harmonic, with imaginary wavenumbers written as negative", "moving_atoms": "C6H12", "zero_point_energy_less_the_reactants_eV": -0.02, "wavenumbers_per_cm": [3189, 3097, 3087, 3086, 3055, 3020, 3008, 2978, 2976, 2931, 2896, 2857, 1584, 1486, 1478, 1467, 1450, 1433, 1416, 1395, 1381, 1356, 1316, 1295, 1290, 1267, 1222, 1151, 1102, 1081, 1060, 1018, 970, 926, 905, 901, 896, 778, 711, 625, 549, 398, 316, 289, 251, 190, 175, 145, 117, 96, 63, 51, 45, 21]}, "positions_Å": "Cu49 -0.01 5.82 12.35; C65 -0.53 5.31 14.55; C66 0.59 6.07 14.70; C67 0.62 7.50 15.15; C68 -0.72 8.19 15.31; C69 -0.58 9.68 15.57; C70 -1.92 10.38 15.72; H71 -0.45 4.23 14.46; H72 -1.52 5.72 14.73; H73 1.56 5.58 14.64; H74 1.16 7.51 16.11; H75 1.27 8.09 14.48; H76 -1.30 7.72 16.10; H77 -1.31 8.06 14.38; H78 -0.03 10.14 14.73; H79 0.04 9.85 16.46; H80 -2.54 10.23 14.82; H81 -2.48 9.98 16.57; H82 -1.80 11.46 15.86"}, "reactions": [{"sort": "scission of one of its C–H bonds", "equation": "BuCHCH₂ → C₆H₁₁* + H*, by C–H scission", "reacting_bonds": {"where_the_path's_search_began": "at a C bonded to two C and two H, over one Cu atom", "bonds_to_break": ["C67–H74"], "pairs_that_the_search_drew_together": ["H74–Cu60", "C67–Cu60"]}, "outcome": "One saddle was found on the path. The product has a lower form, which a learned potential found and DFT relaxed, and the way to it wasn't calculated. The reaction energy is that form's.", "values": [{"quantity": "barrier, from the bound molecule to the highest saddle", "eV": {"r²SCAN+rVV10": 0.9, "optB88-vdW": 1.08, "rev-vdW-DF2": 0.97, "RPBE": 1.15}, "agreement": "The slab's 3 methods with dispersion span 0.18 eV, or 20% of r²SCAN+rVV10's value."}, {"quantity": "energy of the highest saddle, from the reactants apart", "eV": {"r²SCAN+rVV10": -0.05, "optB88-vdW": 0.33, "rev-vdW-DF2": 0.32, "RPBE": 1.8}, "agreement": "The slab's 3 methods with dispersion disagree on the sign, and span 0.38 eV, about a value near zero. RPBE, without dispersion, has the opposite sign to r²SCAN+rVV10."}, {"quantity": "reaction energy with all the products on the surface, from the reactants apart", "eV": {"r²SCAN+rVV10": -0.73, "optB88-vdW": -0.25, "rev-vdW-DF2": -0.26, "RPBE": 1.31}, "agreement": "The slab's 3 methods with dispersion agree on the sign, and span 0.48 eV, or 66% of r²SCAN+rVV10's value. RPBE, without dispersion, has the opposite sign to r²SCAN+rVV10."}], "states": [{"state": "the path's start", "is": "a minimum", "energy_eV": -0.95, "lengths_Å": {"C67–H74": 1.1, "H74–Cu60": 2.36, "C67–Cu60": 3.15}, "bonded_neighbours_Å": {"Cu60": "9 Cu at 2.47 to 2.56", "C67": "H75 1.10, H74 1.10, C66 1.50, C68 1.52", "H74": "C67 1.10"}, "bader_charges_e": {"Cu60": -0.02, "C67": 0.04, "H74": 0.0, "sum over the atoms from the gas": -0.02}, "work_function_eV": 3.89, "dipole_e_Å": 0.51, "other_bonds_since_the_reactants": "Cu57–C65 formed"}, {"state": "the saddle", "is": "a saddle", "energy_eV": -0.05, "lengths_Å": {"C67–H74": 1.63, "H74–Cu60": 1.63, "C67–Cu60": 2.34}, "imaginary_wavenumber_per_cm": 990, "bonded_neighbours_Å": {"Cu60": "H74 1.63, C67 2.34, 9 Cu at 2.52 to 2.62", "C67": "H75 1.09, C66 1.43, C68 1.51, Cu60 2.34", "H74": "Cu60 1.63"}, "bader_charges_e": {"Cu60": 0.15, "C67": -0.09, "H74": -0.14, "sum over the atoms from the gas": -0.3}, "work_function_eV": 3.91, "dipole_e_Å": 0.51, "other_bonds_since_the_reactants": "Cu57–C65 formed"}, {"state": "the path's end", "is": "a minimum", "energy_eV": -0.47, "lengths_Å": {"C67–H74": 2.68, "H74–Cu60": 1.73, "C67–Cu60": 2.25}, "bonded_neighbours_Å": {"Cu60": "H74 1.73, C67 2.25, 9 Cu at 2.53 to 2.73", "C67": "H75 1.09, C66 1.41, C68 1.51, Cu60 2.25", "H74": "Cu59 1.66, Cu55 1.71, Cu60 1.73"}, "bader_charges_e": {"Cu60": 0.2, "C67": -0.12, "H74": -0.29, "sum over the atoms from the gas": -0.56}, "work_function_eV": 4.02, "dipole_e_Å": 0.46, "other_bonds_since_the_reactants": "Cu55–H74, Cu57–C65, Cu57–C66 and Cu59–H74 formed"}, {"state": "the settled product", "bonded_neighbours_Å": {"Cu60": "9 Cu at 2.47 to 2.55", "C67": "H75 1.09, C66 1.41, C68 1.51, Cu57 2.14", "H74": "Cu54 1.72, Cu59 1.73, Cu55 1.74"}, "bader_charges_e": {"Cu60": 0.01, "C67": -0.13, "H74": -0.31}, "work_function_eV": 4.03, "dipole_e_Å": 0.45}], "vibrations_at_its_top": {"method": "r²SCAN+rVV10, harmonic, with imaginary wavenumbers written as negative", "moving_atoms": "C6H12", "zero_point_energy_less_the_reactants_eV": -0.2, "wavenumbers_per_cm": [3188, 3103, 3101, 3089, 3066, 3047, 3020, 2996, 2981, 2935, 2899, 1489, 1489, 1486, 1465, 1462, 1441, 1404, 1398, 1389, 1357, 1316, 1275, 1250, 1230, 1168, 1113, 1076, 1066, 1029, 1010, 953, 911, 893, 866, 828, 729, 675, 573, 539, 443, 394, 339, 302, 252, 233, 161, 150, 105, 77, 67, 50, 25, -996]}, "positions_Å": {"the saddle": "Cu57 5.00 5.84 12.27; Cu60 6.31 3.64 12.27; C65 5.06 5.75 14.35; C66 6.15 4.85 14.36; C67 6.07 3.44 14.59; C68 4.79 2.88 15.17; C69 4.83 1.39 15.47; C70 3.48 0.86 15.92; H71 5.28 6.79 14.59; H72 4.09 5.40 14.69; H73 7.15 5.29 14.36; H74 6.11 2.41 13.32; H75 6.99 3.00 14.95; H76 3.95 3.09 14.49; H77 4.57 3.44 16.09; H78 5.59 1.19 16.23; H79 5.15 0.84 14.57; H80 3.12 1.37 16.82; H81 2.73 1.01 15.14; H82 3.52 -0.21 16.13", "the settled product": "Cu53 2.45 5.83 12.25; Cu54 1.23 8.03 12.15; Cu55 5.03 1.45 12.17; Cu57 5.07 5.82 12.30; Cu59 7.55 1.46 12.17; Cu60 6.31 3.65 12.11; C65 2.36 6.09 14.31; C66 3.70 6.55 14.29; C67 4.86 5.76 14.43; C68 4.75 4.39 15.05; C69 6.08 3.67 15.24; C70 5.93 2.31 15.88; H71 1.60 6.84 14.54; H72 2.15 5.11 14.71; H73 3.85 7.63 14.24; H74 6.30 0.73 13.11; H75 5.76 6.32 14.69; H76 4.08 3.74 14.46; H77 4.26 4.49 16.03; H78 6.75 4.31 15.83; H79 6.58 3.56 14.26; H80 5.50 2.38 16.88; H81 5.26 1.67 15.28; H82 6.89 1.79 15.96"}}], "rates": {"about": "Rates are by transition-state theory, from each named method's energies on r²SCAN+rVV10's structures, with a value for each temperature. The spread is the range of the methods' logarithms. rev-vdW-DF2 and optB88-vdW are close kin, so their agreement shows little. Gases are ideal, with their translation, rigid rotation, symmetry number and spin. Calculated vibrations are r²SCAN+rVV10's harmonic ones, of the whole molecule and of the surface's light atoms that it engages. A small imaginary one counts as real, and any under 50 cm⁻¹ is raised to that. Every site is taken to cover 0.2 nm², to match the calculated one, to ignore its neighbours and to trap each molecule that strikes it while it's empty. Desorption follows from that by detailed balance. “At once” marks a constant over kT/h, about 10¹³ s⁻¹, where this theory fails and no spread is given. A reaction's rate is how fast an unreacted site is converted for good, if that were its only reaction. A product can fall back until its by-product leaves, or until a further step uses it up, which is assumed to take a second. Only the time that a site spends unreacted is counted, so a rate can exceed that step's. An H atom that splits off an arriving molecule on a metal is assumed not to return. The rate includes the wait for a molecule, so it can't exceed the collisions, and methods that all reach that limit may still differ on the barrier. Tunnelling, other conformers and a weakly bound molecule's free gliding are left out, so the spread isn't the whole error. These are single steps on an ideal face, and not rates of growth.", "celsius": [150, 250, 350, 450], "gas_pressure_Pa": 10, "log10_collisions_with_a_site_per_second": [4.4, 4.4, 4.4, 4.3], "the_whole_molecule": {"vibrations": "calculated", "entropy_of_adsorption_J_per_mol_K_at_250_C_and_1_bar": -178, "desorption": {"log10_prefactor_per_second_at_250_C": 17.5, "arrhenius_activation_energy_eV_at_250_C": {"r²SCAN+rVV10": 0.89, "rev-vdW-DF2": 0.6, "optB88-vdW": 0.69}, "log10_rate_constant_per_second": {"r²SCAN+rVV10": [6.8, 8.9, 10.2, 11.2], "rev-vdW-DF2": [10.4, 11.8, 12.7, "at once"], "optB88-vdW": [9.2, 10.8, 11.9, 12.6], "spread": [3.6, 2.9, 2.5, null]}}, "log10_share_of_sites_taken_if_it_did_not_react": {"r²SCAN+rVV10": [-2.4, -4.5, -5.9, -6.9], "rev-vdW-DF2": [-5.9, -7.4, -8.3, -9.0], "optB88-vdW": [-4.8, -6.4, -7.5, -8.3], "spread": [3.5, 2.9, 2.4, 2.1]}}, "reactions": [{"equation": "BuCHCH₂ → C₆H₁₁* + H*, by C–H scission", "note": "By r²SCAN+rVV10 at 150 °C its H could return within a second, so its rate holds only if that H is carried off.", "vibrations": "calculated", "over_its_transition_state_from_the_bound_molecule": {"log10_prefactor_per_second_at_250_C": 12.7, "arrhenius_activation_energy_eV_at_250_C": {"r²SCAN+rVV10": 0.75, "rev-vdW-DF2": 0.82, "optB88-vdW": 0.94}, "log10_rate_constant_per_second": {"r²SCAN+rVV10": [3.8, 5.5, 6.7, 7.5], "rev-vdW-DF2": [3.0, 4.8, 6.1, 7.0], "optB88-vdW": [1.6, 3.7, 5.2, 6.2], "spread": [2.2, 1.8, 1.5, 1.3]}}, "log10_reverse_rate_constant_per_second": {"r²SCAN+rVV10": [5.2, 6.8, 7.9, 8.6], "rev-vdW-DF2": [6.5, 7.8, 8.7, 9.4], "optB88-vdW": [6.3, 7.7, 8.6, 9.3], "spread": [1.3, 1.0, 0.8, 0.8]}, "log10_chance_that_a_colliding_molecule_reacts_before_it_leaves": {"r²SCAN+rVV10": [-3.0, -3.4, -3.6, -3.7], "rev-vdW-DF2": [-7.4, -6.9, -6.6, -6.3], "optB88-vdW": [-7.6, -7.1, -6.7, -6.4], "spread": [4.6, 3.7, 3.1, 2.7]}, "log10_rate_per_site_per_second": {"r²SCAN+rVV10": [1.4, 1.0, 0.8, 0.6], "rev-vdW-DF2": [-3.0, -2.5, -2.2, -1.9], "optB88-vdW": [-3.2, -2.7, -2.3, -2.0], "spread": [4.6, 3.7, 3.1, 2.6]}}]}, "run_times": ["placing of the adsorbate's starts, by geometry alone: 3 s on 4 vCPUs (Intel Xeon).", "relaxations with a learned potential, and not DFT, 2 runs (82 atoms): 1 to 36 s each on one shared H100.", "anneals by molecular dynamics, and relaxations with a learned potential, and not DFT, 2 runs (82 atoms): 60 to 68 s each on one shared H100.", "search for poses with the learned potential PET-MAD-S 1.6.0 and D3 (82 atoms): 1,048 s on 16 vCPUs (AMD EPYC).", "r²SCAN+rVV10 relaxation, with the learned potential PET-MAD choosing the steps, 8 runs (64 to 82 atoms): 88 to 1,224 s each on 16 vCPUs (AMD EPYC, Intel Xeon).", "r²SCAN+rVV10 single point, with a search for lower electronic states, 6 runs (64 to 82 atoms): 512 to 897 s each on 16 vCPUs (AMD EPYC).", "r²SCAN+rVV10 relaxation of a molecule in the DFT code, with the learned potential PET-MAD choosing the steps (18 atoms): 25 s on 8 vCPUs (AMD EPYC).", "r²SCAN+rVV10 single point of a molecule in the DFT code, with a search for lower electronic states (18 atoms): 40 s on 8 vCPUs (AMD EPYC).", "search for the step's paths with the learned potential PET-MAD and D3(BJ) (82 atoms): 1,342 s on 16 vCPUs (Intel Xeon).", "r²SCAN+rVV10 search for saddles and their ends in the DFT code, with the learned potential PET-MAD choosing the steps (82 atoms): 1,050 s on 32 vCPUs (AMD EPYC).", "rev-vdW-DF2 single point, with a search for lower electronic states, 3 runs (64 to 82 atoms): 217 to 969 s each on 16 vCPUs (AMD EPYC, Intel Xeon).", "optB88-vdW single point, with a search for lower electronic states, 3 runs (64 to 82 atoms): 224 to 374 s each on 16 vCPUs (AMD EPYC).", "RPBE single point, with a search for lower electronic states, 3 runs (64 to 82 atoms): 202 to 457 s each on 16 vCPUs (AMD EPYC, Intel Xeon).", "rev-vdW-DF2 single point of a molecule in the DFT code, with a search for lower electronic states (18 atoms): 18 s on 8 vCPUs (AMD EPYC).", "optB88-vdW single point of a molecule in the DFT code, with a search for lower electronic states (18 atoms): 20 s on 8 vCPUs (AMD EPYC).", "RPBE single point of a molecule in the DFT code, with a search for lower electronic states (18 atoms): 11 s on 8 vCPUs (AMD EPYC).", "rev-vdW-DF2 single points on 3 structures in the DFT code, with a search for lower electronic states (82 atoms): 4,291 s on 16 vCPUs (Intel Xeon).", "optB88-vdW single points on 3 structures in the DFT code, with a search for lower electronic states (82 atoms): 1,441 s on 16 vCPUs (Intel Xeon).", "RPBE single points on 3 structures in the DFT code, with a search for lower electronic states (82 atoms): 971 s on 16 vCPUs (AMD EPYC).", "r²SCAN+rVV10 force constants by finite differences in the DFT code, 6 runs (82 atoms): 2,395 to 7,249 s each on 16 vCPUs (AMD EPYC, Intel Xeon).", "r²SCAN+rVV10 force constants by finite differences in the DFT code (18 atoms): 407 s on 8 vCPUs (AMD EPYC)."]}